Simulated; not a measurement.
{"formula": "Sr2ZnSbN", "space_group": "P2_1/m", "property": "Seebeck coefficient against doping and temperature", "of": {"carriers": "holes"}, "method": {"name": "Boltzmann equation at a constant relaxation time, on r²SCAN's bands with spin–orbit coupling and without rVV10", "program": "The DFT code and BoltzTraP2 26.3.1", "known_error": "In our tests on 18 doped crystals with gaps under 1 eV in r²SCAN, it missed 76 measured coefficients by 24 μV/K in the median, and nine in ten by under 100."}, "notes": ["BoltzTraP2 interpolated the bands from 479 k-points that symmetry leaves distinct, and misses further points near the edges by about 1 meV.", "Each mass is that of one parabolic band with as many holes and the same conductivity or Seebeck coefficient. Those are of the holes alone, and count the undoped crystal's own among them.", "While one sign of carrier conducts, the coefficient depends on how the relaxation time changes with energy, and not on its length. The second set of values has scattering in proportion to the density of states, which in doped crystals missed measurements by more, nearly always falling short, and sometimes had the wrong sign.", "The highest power factor is sought among the dopings of 10¹⁷ to 10²¹ per cm³ that give the coefficient the carriers' own sign, and leave the Fermi level within 0.5 eV of the gap.", "Doping only moves the Fermi level in the static crystal's bands, which is crude at 10²¹ per cm³. Phonon drag and polarons are left out, and whether the crystal can be so doped or so heated isn't calculated.", "The remaining notes are on the crystal's structure and ground state.", "Without spin–orbit coupling, a narrow gap in r²SCAN+rVV10 of a compound of Sb, Te, Hg or Tl can be too wide as well as too narrow."], "caution": "Some of these results are doubtful; see the notes after them.", "structure": {"cell": {"a": 7.069, "b": 4.184, "c": 8.776, "beta": 108.42}, "sites": [["Sr", "2e", 0.1888, 0.25, 0.3687], ["Sr", "2e", 0.1959, 0.25, 0.9686], ["Zn", "2e", 0.5506, 0.25, 0.7585], ["Sb", "2e", 0.68, 0.25, 0.3011], ["N", "2e", 0.8327, 0.25, 0.8316]], "relaxed_in": "r²SCAN+rVV10", "starting_structure": "a calculated one from the Alexandria database"}, "values": {"net_doping_per_cm3": [1e+18, 1e+19, 1e+20, 1e+21], "seebeck_coefficient_microvolt_per_K": {"300 K": [395, 207, 75, null], "600 K": [492, 305, 138, null], "900 K": [310, 351, 184, 52]}, "seebeck_coefficient_with_scattering_by_density_of_states_microvolt_per_K": {"300 K": [334, 152, 32, null], "600 K": [427, 236, 76, null], "900 K": [384, 288, 118, 18]}, "seebeck_coefficient_by_axis_microvolt_per_K": {"best conducting": {"300 K": [396, 208, 76, null], "600 K": [497, 307, 142, null], "900 K": [381, 360, 189, 55]}, "second": {"300 K": [394, 206, 72, null], "600 K": [479, 299, 130, null], "900 K": [13, 321, 165, 4]}, "third": {"300 K": [382, 194, 51, null], "600 K": [427, 269, 90, null], "900 K": [-16, 229, 120, -17]}}, "conductivity_over_relaxation_time_1e18_per_ohm_m_s": {"300 K": [0.11, 1.1, 9.8, null], "600 K": [0.1, 1.0, 9.3, null], "900 K": [0.28, 0.97, 8.7, 59]}, "conductivity_over_relaxation_time_by_axis_1e18_per_ohm_m_s": {"best conducting": {"300 K": [0.29, 2.8, 25, null], "600 K": [0.27, 2.6, 24, null], "900 K": [0.68, 2.5, 23, 170]}, "second": {"300 K": [0.033, 0.32, 2.8, null], "600 K": [0.03, 0.29, 2.6, null], "900 K": [0.097, 0.27, 2.3, 8.6]}, "third": {"300 K": [0.02, 0.19, 1.3, null], "600 K": [0.016, 0.15, 1.1, null], "900 K": [0.06, 0.12, 0.84, 1.4]}}, "undoped_seebeck_coefficient_microvolt_per_K": {"600 K": 330, "900 K": 246}, "undoped_seebeck_coefficient_with_scattering_by_density_of_states_microvolt_per_K": {"600 K": 567, "900 K": 391}, "undoped_seebeck_coefficient_by_axis_microvolt_per_K": {"best conducting": {"600 K": 475, "900 K": 344}, "second": {"600 K": -241, "900 K": -166}, "third": {"600 K": 28, "900 K": -26}}, "undoped_conductivity_over_relaxation_time_1e18_per_ohm_m_s": {"600 K": 0.015, "900 K": 0.24}, "undoped_conductivity_over_relaxation_time_by_axis_1e18_per_ohm_m_s": {"best conducting": {"600 K": 0.035, "900 K": 0.56}, "second": {"600 K": 0.0066, "900 K": 0.096}, "third": {"600 K": 0.0042, "900 K": 0.058}}, "undoped_carriers_of_each_sign_per_cm3": {"600 K": 1.1e+17, "900 K": 2e+18}, "fermi_level_below_the_valence_band_top_eV": {"300 K": [-0.05, 0.02, 0.15, null], "600 K": [-0.17, -0.04, 0.13, null], "900 K": [-0.23, -0.12, 0.09, 0.49]}, "conductivity_mass_in_electron_masses": {"300 K": [0.25, 0.25, 0.29, null], "600 K": [0.27, 0.28, 0.3, null], "900 K": [0.3, 0.3, 0.33, 0.48]}, "seebeck_mass_in_electron_masses": {"300 K": [0.46, 0.47, 0.56, null], "600 K": [0.52, 0.53, 0.59, null], "900 K": [0.57, 0.57, 0.6, 0.59]}, "highest_power_factor_over_relaxation_time_1e10_W_per_m_K2_s": {"300 K": 5.6, "600 K": 18, "900 K": 31}, "doping_at_that_power_factor_per_cm3": {"300 K": 4e+19, "600 K": 1e+20, "900 K": 2e+20}, "seebeck_coefficient_at_that_power_factor_microvolt_per_K": {"300 K": 120, "600 K": 117, "900 K": 141}, "gap_of_these_bands_eV": 0.67}, "ground_state": {"method": "r²SCAN+rVV10", "program": "dft", "energy_above_hull_meV_per_atom": 0, "magnetic_order": "none"}, "notes_on_the_results": {"notes": ["The undoped crystal's own electrons and holes change the coefficient by 10 μV/K or more up to 10¹⁹ per cm³ at 900 K, and the second set's often at heavier doping and lower temperature too. Those values hang on the gap, and on giving electrons and holes the same relaxation time. r²SCAN usually makes a gap too narrow. HSE06 gives these bands a gap of 1.00 eV.", "The bands have a gap of 0.67 eV, against a gap of 0.69 eV without spin–orbit coupling.", "Within 0.3 eV of their top, the valence bands have maxima at Γ (one valley).", "The undoped values hang on the gap, and the coefficient above all on the assumption that electrons and holes have the same relaxation time. At 300 K the gap is too wide for the sums to give them.", "A null Seebeck coefficient at one doping is where the Fermi level would lie over 0.5 eV beyond the gap, which wasn't calculated.", "The values without an axis are for grains of all orientations side by side. In so low a symmetry the axes are the conductivity's principal ones, which are found anew at each doping and temperature. It can conduct under 5% as well along the third as it does at best, so the coefficient there is of little use, and a few carriers of the other sign can set it."]}, "run_times": {"this_property": ["r²SCAN single point, 2 runs (10 atoms): 8 s (36 k-points) and 17 s (144 k-points) on 4 vCPUs (AMD EPYC).", "r²SCAN single point with band energies (10 atoms, 96 k-points, bands at 155 k-points): 12 s on 16 vCPUs (AMD EPYC).", "r²SCAN single point with band energies, 2 runs (10 atoms, 96 k-points): 9 s (bands at 15 k-points) and 9 s (bands at 10 k-points) on 4 vCPUs (AMD EPYC).", "r²SCAN+SOC single point with band energies, 4 runs (10 atoms, 72 k-points): from 16 s (bands at 49 k-points) to 55 s (bands at 255 k-points) on 16 vCPUs (AMD EPYC), summing to 2.3 min.", "BoltzTraP2, band interpolation and Boltzmann transport (10 atoms, 7 bands, 479 irreducible k-points): 19 s on 4 vCPUs (AMD EPYC).", "BoltzTraP2, band interpolation and search for valleys (10 atoms, 7 bands, 479 irreducible k-points): 14 s on 4 vCPUs (AMD EPYC).", "Together these used 45 vCPU-minutes."]}}